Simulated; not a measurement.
{"formula": "Rb2GaPu3O12", "space_group": "C2/m", "property": "orbital make-up of the electronic states", "method": {"name": "r²SCAN+U (U = 1 eV on Pu), with Löwdin's projections of the states", "program": "dft", "known_error": "We haven't tested it with a U on an f shell, and without a U another choice of orbitals often changes a share by 10 to 60% of itself, and typically moves a centre by 0.1 eV, or by 0.3 for an early metal's d and 0.7 for a metal's p."}, "notes": ["The DFT code projects the states on free atoms' orbitals, made orthogonal by Löwdin's method, and our own script averages over energy, so counts and shares are approximate.", "A shell's centre is the mean energy of the middle 80% of its filled states, over all its element's atoms, and its marks are the means around their 10% and 90% points. Its count includes its share of the bonds, so a formally empty shell has one too.", "What a shell has below the lowest energy that is counted, as in the 2s bands of N, O and F, is left out, so its count can be short.", "Energies are from the valence-band top, and states are counted down to −12 eV, or −17 for Rb 4p and Ga 4s. A shell may have gaps between its marks, so its centre is a mean and needn't be a level. Weight in a distant band can pull a mark far out, and the centre too.", "The U lowers the filled states of the shell that it acts on and raises the empty ones, so these figures depend on its size.", "In reality the 5f states of Pu are much changed by spin–orbit coupling and by correlation, which are left out, so their figures are only a rough guide.", "The shares of the highest filled and the lowest empty state are means over any states that are degenerate with them. Those within 0.3 eV can differ, since a flatter band nearby can outweigh that state.", "The rest of the states lies in shells that aren't named, such as most elements' outer s, or in no orbital, as between the atoms. Most metals' empty p shells aren't projected on, so their neighbours' counts and shares take in part of that weight.", "The d shell of Pu is wide enough to take in part of the neighbours' states, so its weight in the filled states can be too high.", "These states are calculated without spin–orbit coupling, which would split Rb 4p.", "The remaining notes are on the crystal's structure and ground state.", "With spin–orbit coupling a gap in r²SCAN+U is usually too narrow, so it needn't be nearer the real one than the gap without.", "r²SCAN+U can choose the wrong magnetic order, or give one to a crystal that really has none.", "With a U, an order of the f orbitals can distort a crystal far more than it really does."], "caution": "The crystal's structure or ground state is in some doubt; see the notes after the results.", "structure": {"cell": {"a": 12.317, "b": 7.81, "c": 7.359, "beta": 120.51}, "sites": [["Rb", "4i", 0.3561, 0, 0.6027], ["Ga", "2a", 0, 0, 0], ["Pu", "2c", 0, 0, 0.5], ["Pu", "4e", 0.25, 0.25, 0], ["O", "4i", 0.0567, 0, 0.294], ["O", "4i", 0.3235, 0, 0.0708], ["O", "8j", 0.1256, 0.1842, 0.0617], ["O", "8j", 0.128, 0.1823, 0.6636]], "relaxed_in": "r²SCAN+U (U = 1 eV on Pu)", "starting_structure": "a calculated one from the Alexandria database"}, "values": {"filled_shells": {"Rb 4p": {"electrons_per_atom": 6.0, "centre_eV": -9.7, "lower_mark_eV": -9.8, "upper_mark_eV": -9.6}, "Ga 4s": {"electrons_per_atom": 0.5, "centre_eV": -7.38, "lower_mark_eV": -15.1, "upper_mark_eV": -3.7}, "Ga 4p": {"electrons_per_atom": 0.6, "centre_eV": -4.46, "lower_mark_eV": -5.5, "upper_mark_eV": -2.4}, "Pu 6d": {"electrons_per_atom": 1.6, "centre_eV": -3.55, "lower_mark_eV": -4.9, "upper_mark_eV": -2.2}, "Pu 5f": {"electrons_per_atom": 4.7, "centre_eV": -2.07, "lower_mark_eV": -3.4, "upper_mark_eV": -0.6}, "O 2p": {"electrons_per_atom": 4.5, "centre_eV": -2.55, "lower_mark_eV": -4.4, "upper_mark_eV": -0.8}}, "shares_within_0.3_eV_of_the_valence_band_top_percent": {"Pu 5f": 54, "O 2p": 42, "Pu 6d": 1, "the rest": 4}, "shares_within_0.3_eV_of_the_conduction_band_bottom_percent": {"Pu 5f": 78, "O 2p": 18, "Pu 6d": 1, "the rest": 3}, "shares_of_the_highest_filled_state_percent": {"Pu 5f": 59, "O 2p": 37, "the rest": 4}, "shares_of_the_lowest_empty_state_percent": {"Pu 5f": 83, "O 2p": 15, "the rest": 2}, "other_spins_edge_below_the_valence_band_top_eV": 0.38, "other_spins_edge_above_the_conduction_band_bottom_eV": 0.34, "top_and_bottom_have_opposite_spins": false}, "ground_state": {"method": "r²SCAN+U", "program": "dft", "energy_above_hull_meV_per_atom": 117, "magnetic_order": "ferrimagnetic", "kind_of_order_is_decided_in_this_method": false}, "notes_on_the_results": {"notes": ["The highest energy at which Rb 4p holds most of the states is −9.62 eV, and the next band begins 2.50 eV above that.", "The remaining notes are on the crystal's structure and ground state.", "The crystal's relaxation began in space group R-3m with 18 atoms in the primitive cell, and didn't keep that symmetry.", "The ground state's moments on plutonium are the spins alone, without the orbital moments that spin–orbit coupling brings. The real moments on plutonium, and their order, may be quite different, or they may vanish.", "The magnetic order is undecided, since the lowest states are too close to rank with confidence.", "The electrons with a U may settle in several states, and this is the lowest that a search found in this cell."]}, "run_times": {"this_property": ["r²SCAN+U single point with density of states (18 atoms, 4×4×4 k-mesh, 9×9×9 k-mesh for the density of states, spin-polarised): 2.2 min on 16 vCPUs (Intel Xeon)."]}}